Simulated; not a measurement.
{"formula": "BaCuAsS4", "space_group": "I-4", "property": "electronic permittivity and Born charges", "method": {"name": "HSE06 perturbation theory, with the ions held, on the structure from r²SCAN+rVV10", "program": "dft", "known_error": "In our tests of HSE06 on 19 crystals without moments, the electronic permittivity was typically 2% from the measured one, and at worst 35% too low."}, "notes": ["The indices and the reflectance, at normal incidence, hold well below the gap and above the vibrations, and the polarisability is by Clausius and Mossotti's relation. A single permittivity is a mean over directions, and the single index and the reflectance follow from the mean electronic permittivity. The principal indices are listed lowest first, and the birefringence is their spread.", "Tensors have x along a and y in the plane of a and b, and a Born tensor is that of the atom at its site's listed position, with a row for each direction of the field.", "The structure's stability wasn't tested in HSE06.", "The remaining notes are on the crystal's structure and ground state.", "r²SCAN+rVV10 puts Cu's and Ag's filled d levels too high, so such a compound's gap is typically 0.6 to 1.1 eV too narrow, and can close."], "caution": "Some of these results are doubtful; see the notes after them.", "structure": {"cell": {"a": 6.86, "c": 7.837}, "sites": [["Ba", "2a", 0, 0, 0], ["Cu", "2b", 0, 0, 0.5], ["As", "2c", 0, 0.5, 0.25], ["S", "8g", 0.1514, 0.2479, 0.3664]], "relaxed_in": "r²SCAN+rVV10", "starting_structure": "a calculated one from the Alexandria database"}, "values": {"electronic_permittivity": 5.4, "refractive_index": 2.32, "principal_refractive_indices": [2.206, 2.381, 2.381], "birefringence": 0.176, "reflectance_below_the_gap": 0.159, "electronic_polarisability_Å3_per_formula_unit": 26.2, "electronic_permittivity_tensor": [[5.67, 0, 0], [0, 5.67, 0], [0, 0, 4.86]], "born_charges_e": [{"site": "Ba", "mean": 2.62, "tensor": [[2.64, 0.23, 0], [-0.23, 2.64, 0], [0, 0, 2.56]]}, {"site": "Cu", "mean": 0.62, "tensor": [[0.75, 0.46, 0], [-0.46, 0.75, 0], [0, 0, 0.38]]}, {"site": "As", "mean": 2.53, "tensor": [[2.94, 0.88, 0], [-0.88, 2.94, 0], [0, 0, 1.72]]}, {"site": "S", "mean": -1.44, "tensor": [[-1.85, -0.32, -0.19], [0.47, -1.31, -0.22], [-0.58, 0.09, -1.17]]}]}, "ground_state": {"method": "r²SCAN+rVV10", "program": "dft", "energy_above_hull_meV_per_atom": 115, "magnetic_order": "none"}, "notes_on_the_results": {"notes": ["Where the gap without exact exchange is narrow or closed, as it is here, HSE06's electronic permittivity can be far off."]}, "run_times": {"this_property": ["HSE06 single point (7 atoms, 4×4×4 k-mesh): 11 s on 16 vCPUs (Intel Xeon).", "HSE06 DFPT permittivity and Born charges with their ground state (7 atoms, 4×4×4 k-mesh, further k-points of its own for the field's response): 51 s on 32 vCPUs (Intel Xeon).", "Together these used 30 vCPU-minutes."]}}